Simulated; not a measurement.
{"material": "amorphous Ge₁₃Te₆₀Se₂₇", "family": "selector and phase-change alloys", "design": {"base": "Te", "second": "Ge", "second_percent": 13, "third": "Se", "third_percent": 27, "fourth": null, "fourth_percent": 0}, "nominal_atomic_percent": {"Ge": 13.0, "Se": 27.0, "Te": 60.0}, "method": "One cell of this glass, which learned potentials quenched from the melt and DFT then relaxed. One cell's values scatter about the glass's. The melts were cooled under a load, which was chosen to bring six trial glasses near their measured densities. So fast a quench leaves more disorder than a real glass has, and the composition may really crystallise or unmix. VASP then calculated the cells in r²SCAN+rVV10 at one k-point, without spin. A cell counts as relaxed if no force is over 0.15 eV/Å. A learned potential proposes how the ions follow a strain or a field, and directions in which it slides are pinned. That can leave one cell's modulus a fifth too high. The moduli are Voigt's averages, an upper bound. Neighbours are counted within 0.4 Å of the sum of their covalent radii but not across four-membered rings, and their means are over the atoms. The mean bond length averages each kind of bond's median. The formation energy is from the elements' crystals and molecules, whose runs had their own cutoff and k-meshes, with no correction. The electrons' responses are plain r²SCAN's. The spectrum is of independent electrons on a finer mesh, with the empty bands raised by HSE06's shift. Tauc's line is fitted where α is 100,000 to 400,000 per cm. The index is at 1550 nm, from that spectrum alone. The index leaves out the defects' absorption, below the Tauc gap or under 0.25 eV in r²SCAN. A nearly gapless cell's index can be a fifth from the others'.", "check_against_measurements": {"summary": "Against measurements on chalcogenide films and glasses, this method's mean error, and its root-mean-square error in a change, were: density 3% low and 4% (32 cases, and 1 with no value); Young's modulus 14% low and 20% (32 cases); index 7% high and 11% (18 cases); dielectric constant κ 4% high and 24% (8 cases, and 2 with no value); Tauc gap 22% low and 29% (27 cases). Over amorphous materials of all sorts, they were 1% high and 2% for 50 bond lengths, and 1% high and 13% for 53 coordination numbers. Between like materials the Tauc gap did no better than predicting no change. There were too few cases to judge dielectric constant κ. No formation energy or thermal conductivity was compared.", "properties": {"density": {"bar": "met", "least_change_taken_as_resolved": "10%"}, "Young's modulus": {"bar": "missed, with an error in a change of 20%, against a bar of 13% and 44% for predicting no change", "least_change_taken_as_resolved": "22%"}, "refractive index": {"bar": "missed, with an error in a change of 11%, against a bar of 3.5% and 22% for predicting no change", "least_change_taken_as_resolved": "13%"}, "mean bond length": {"bar": "missed, with an error in a change of 2.7% among films, against a bar of 2% and 22% for predicting no change", "least_change_taken_as_resolved": "4%"}, "mean coordination number": {"bar": "missed, with an error in a change of 13% (15% among films), against a bar of 10% and 69% for predicting no change", "least_change_taken_as_resolved": "17%"}}, "failed": {"Tauc gap, between like materials": "an error in a change of 29%, against a bar of 9% and 24% for predicting no change"}}, "atoms_in_the_cell": {"Ge": 13, "Se": 27, "Te": 60}, "density_g_per_cm3": 5.053, "youngs_modulus_gpa": 12.581, "mean_coordination": 2.32, "mean_bond_length_angstrom": 2.61, "formation_energy_ev_per_atom": 0.006, "refractive_index": 3.463, "tauc_gap_ev": 0.921, "bulk_modulus_gpa": 11.939, "shear_modulus_gpa": 4.75, "electronic_dielectric_constant": 11.408, "hse06_gap_between_levels_at_gamma_ev": 1.011, "failures": [], "structure_from_the_learned_potential": {"cubic_cell_side_angstrom": 14.981, "positions_angstrom": {"Ge": [[0.789, 13.19, 4.714], [2.335, 10.334, 3.243], [9.814, 7.665, 11.618], [14.966, 1.349, 2.987], [10.098, 10.703, 11.203], [10.976, 4.642, 1.344], [6.734, 8.97, 4.598], [9.642, 4.629, 11.512], [5.337, 5.255, 4.295], [8.314, 4.754, 3.741], [6.483, 11.881, 6.681], [9.503, 7.765, 2.415], [3.979, 8.169, 0.076]], "Se": [[12.277, 11.619, 11.007], [4.169, 9.888, 1.777], [12.769, 2.046, 3.53], [8.309, 12.152, 10.715], [1.121, 0.568, 4.968], [4.828, 7.506, 5.001], [2.472, 12.704, 3.136], [11.541, 6.043, 11.852], [9.26, 2.977, 13.169], [0.312, 9.433, 2.248], [6.997, 4.083, 5.595], [9.537, 6.365, 0.476], [7.353, 8.82, 2.271], [9.691, 6.556, 4.416], [9.727, 3.645, 9.338], [9.729, 3.15, 2.78], [6.545, 5.328, 2.263], [1.145, 3.224, 2.019], [0.556, 12.791, 12.935], [5.749, 11.199, 4.491], [14.643, 14.969, 1.102], [7.921, 6.257, 11.777], [3.333, 6.084, 1.044], [9.934, 8.937, 9.626], [9.888, 9.414, 13.216], [2.569, 8.675, 13.158], [1.326, 0.041, 12.781]], "Te": [[14.977, 6.94, 5.619], [1.999, 12.018, 14.847], [3.737, 11.247, 9.547], [12.458, 10.09, 7.403], [5.826, 5.688, 8.443], [5.437, 0.471, 3.864], [13.332, 4.659, 8.943], [3.455, 4.663, 13.918], [0.798, 10.235, 10.736], [14.293, 11.581, 1.288], [12.664, 12.846, 6.867], [0.376, 8.518, 8.611], [4.576, 12.538, 13.554], [9.163, 11.34, 1.446], [6.322, 8.392, 14.098], [4.295, 3.345, 8.416], [11.85, 12.661, 13.627], [2.339, 4.902, 6.819], [6.606, 1.9, 9.837], [13.361, 4.348, 4.616], [2.614, 9.698, 5.769], [3.632, 0.551, 14.906], [11.687, 1.213, 6.683], [1.479, 2.934, 10.766], [7.992, 13.524, 12.929], [1.375, 11.92, 6.919], [4.378, 6.901, 10.446], [13.031, 5.892, 2.268], [13.264, 12.705, 4.043], [8.789, 0.107, 6.91], [2.036, 0.88, 9.002], [13.655, 9.396, 12.419], [4.992, 14.041, 6.933], [9.063, 12.341, 6.681], [6.176, 3.891, 13.782], [5.675, 1.797, 1.389], [12.101, 6.457, 7.271], [5.909, 14.217, 9.539], [3.271, 14.343, 11.12], [11.619, 2.941, 14.414], [14.162, 2.625, 7.251], [11.152, 9.752, 2.695], [1.75, 6.32, 9.682], [4.975, 1.614, 12.511], [13.516, 14.85, 10.366], [8.253, 0.148, 0.905], [7.087, 13.37, 2.844], [14.748, 2.53, 14.883], [9.421, 5.781, 8.008], [10.838, 13.566, 1.294], [10.442, 14.78, 12.634], [10.905, 0.201, 9.182], [8.334, 8.932, 6.61], [0.274, 7.629, 14.147], [3.209, 3.772, 4.378], [4.974, 10.167, 12.027], [13.631, 9.304, 4.985], [0.131, 5.015, 13.168], [13.726, 2.379, 11.406], [5.861, 9.851, 8.203]]}}, "structure_relaxed_by_dft": {"cubic_cell_side_angstrom": 15.222, "positions_angstrom": {"Ge": [[0.986, 13.575, 4.759], [2.156, 10.342, 3.105], [9.966, 7.787, 11.722], [0.183, 1.431, 2.843], [10.203, 10.778, 11.113], [11.203, 4.681, 1.167], [6.952, 8.96, 4.473], [9.902, 4.74, 11.592], [5.642, 5.231, 4.282], [8.584, 4.725, 3.577], [6.242, 11.486, 6.89], [9.629, 7.775, 2.184], [3.888, 8.263, 0.043]], "Se": [[12.234, 11.987, 11.293], [4.107, 9.942, 1.741], [13.182, 1.967, 3.55], [8.455, 12.235, 10.423], [1.537, 0.684, 4.676], [5.238, 7.411, 5.124], [2.641, 12.688, 3.299], [11.735, 6.217, 12.036], [9.623, 3.056, 13.218], [0.064, 9.836, 2.025], [7.344, 3.974, 5.446], [9.601, 6.272, 0.316], [7.476, 8.859, 2.129], [9.856, 6.633, 4.267], [9.979, 3.734, 9.396], [10.015, 3.148, 2.585], [6.754, 5.354, 2.171], [1.174, 3.389, 1.912], [0.612, 13.169, 13.182], [5.563, 10.911, 4.652], [15.091, 0.087, 0.949], [8.116, 6.315, 11.802], [3.434, 6.166, 1.085], [10.226, 8.916, 9.653], [9.792, 9.652, 13.186], [2.295, 8.749, 13.528], [1.593, 0.018, 12.698]], "Te": [[0.121, 7.631, 5.298], [2.203, 12.338, 15.019], [3.935, 11.544, 9.659], [12.852, 10.401, 7.621], [5.882, 5.801, 8.708], [5.9, 0.202, 5.362], [13.497, 4.755, 9.049], [3.583, 4.67, 14.247], [0.657, 10.616, 10.841], [14.537, 12.254, 1.49], [13.667, 13.083, 7.414], [0.598, 8.773, 8.787], [4.669, 12.773, 13.828], [9.221, 11.502, 2.076], [6.208, 8.544, 14.172], [4.283, 3.577, 8.442], [11.751, 13.278, 14.496], [2.434, 4.871, 6.708], [6.585, 2.668, 10.642], [13.352, 4.295, 4.583], [2.172, 9.425, 5.537], [3.767, 0.284, 0.384], [11.686, 1.144, 7.169], [1.586, 3.049, 10.586], [7.926, 13.045, 12.791], [1.205, 12.917, 7.3], [4.398, 6.991, 10.757], [13.22, 5.893, 2.232], [13.754, 13.034, 4.059], [8.114, 0.745, 7.147], [1.88, 0.863, 8.949], [13.66, 10.081, 12.401], [4.622, 13.446, 7.529], [8.808, 11.932, 6.73], [6.339, 3.535, 14.516], [5.575, 1.874, 1.554], [12.347, 6.525, 7.354], [7.548, 0.167, 9.743], [3.336, 14.618, 10.909], [11.967, 3.102, 14.419], [14.031, 2.62, 7.359], [11.375, 9.668, 1.905], [1.813, 6.572, 9.936], [5.052, 1.663, 12.842], [13.821, 15.147, 10.67], [8.019, 0.231, 1.555], [6.745, 13.755, 3.299], [15.184, 2.627, 14.94], [9.644, 5.745, 7.947], [10.826, 13.778, 1.856], [9.947, 14.884, 13.189], [11.244, 0.292, 9.838], [8.94, 9.23, 6.188], [0.251, 7.634, 14.548], [3.435, 3.856, 4.348], [5.215, 10.433, 12.32], [13.12, 9.317, 5.11], [0.64, 5.097, 13.431], [14.164, 2.477, 11.64], [5.559, 9.564, 8.482]]}}, "run_times": ["melt and quench on a learned NEP in LAMMPS, and an anneal on PET-MAD-S 1.6, 6 runs (100 atoms): 1,066 to 1,395 s each on 4 vCPUs (AMD EPYC).", "r²SCAN+rVV10 relaxation in VASP, 6 runs (100 atoms): 949 to 2,752 s each on 16 vCPUs (AMD EPYC).", "r²SCAN response to a field in VASP, with no result, 3 runs: 168 to 14,733 s each on 16 vCPUs (AMD EPYC).", "r²SCAN+rVV10 elastic constants in VASP, 6 runs (100 atoms): 1,258 to 3,462 s each on 16 vCPUs (AMD EPYC, Intel Xeon).", "HSE06 levels in VASP, 4 runs (100 atoms): 191 to 367 s each on 16 vCPUs (AMD EPYC).", "r²SCAN optical spectrum in VASP, 4 runs (100 atoms): 757 to 1,449 s each on 16 vCPUs (AMD EPYC).", "r²SCAN response to a field in VASP (100 atoms): 5,063 s on 16 vCPUs (AMD EPYC).", "r²SCAN+rVV10 force constants in VASP (100 atoms): 632 s on 16 vCPUs (AMD EPYC)."]}